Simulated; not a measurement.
{"formula": "MgSnF6", "space_group": "Fm-3m", "property": "relaxed structure and formation energy", "method": {"name": "r²SCAN", "program": "dft", "known_error": "On oxides and halides in our tests, it missed measured formation enthalpies by 0.07 eV per atom and volumes by 1% on average. Its competing phases and elements may have used any of our builds. Put on one zero, their energies agreed within 0.13 meV per atom in nine of ten, but about one magnetic run in fifty ended in another state."}, "notes": ["A learned potential took the relaxation's first steps, and DFT finished it. No distortion of lower symmetry was looked for, except any that an order of spins or orbitals brings, so the crystal may be unstable against one.", "The values with spin–orbit coupling rest on a further run, with no atom moved. All the others leave it out.", "The hull is built from a list of measured and predicted phases of these elements, in the same method. Most of those were relaxed by a learned potential and then loosely by DFT, which in a few left the potential's cell as it was.", "The formation energy is relative to hcp Mg, grey Sn and F₂ molecules.", "The gap of a halide in r²SCAN is typically 25 to 35% too narrow, by our tests."], "structure": {"cell": {"a": 7.878}, "sites": [["Mg", "4a", 0, 0, 0], ["Sn", "4b", 0.5, 0.5, 0.5], ["F", "24e", 0.2507, 0, 0]], "relaxed_in": "r²SCAN", "before_relaxation": {"source": "a calculated one from the Open Quantum Materials Database", "space_group": "Fm-3m", "cell": {"a": 7.755}, "sites": [["Mg", "4a", 0, 0, 0], ["Sn", "4b", 0.5, 0.5, 0.5], ["F", "24e", 0.2474, 0, 0]]}}, "values": {"formation_energy_eV_per_atom": -3.159, "energy_above_hull_meV_per_atom": 12, "cohesive_energy_eV_per_atom": 4.44, "band_gap_eV": 6.13, "gap_is_direct": true, "least_direct_gap_eV": 6.13, "density_g_per_cm3": 3.49, "volume_Å3_per_atom": 15.28, "magnetic_order": "none", "formation_energy_with_spin_orbit_eV_per_atom": -3.156, "band_gap_with_spin_orbit_eV": 6.12, "least_direct_gap_with_spin_orbit_eV": 6.12, "dimensions_of_bonding": 3, "is_polar": false, "nearest_neighbours_Å": {"Sn–F": 1.96, "Mg–F": 1.97}, "neighbours": {"Mg": "6 F at 1.97 Å [MgF₆ octahedron]", "Sn": "6 F at 1.96 Å [SnF₆ octahedron]", "F": "1 Sn at 1.96 Å and 1 Mg at 1.97 Å"}, "shortest_distances_of_other_pairs_Å": {"Mg–Sn": 3.94}, "lowest_mixture_of_other_formulas": [{"formula": "SnF4", "space_group": "I4/mmm", "share_of_atoms": 0.625, "formation_energy_eV_per_atom": -2.623, "structure_is_from": "the Materials Project"}, {"formula": "MgF2", "space_group": "P4_2/mnm", "share_of_atoms": 0.375, "formation_energy_eV_per_atom": -3.835, "structure_is_from": "the Materials Project"}], "energy_above_that_mixture_meV_per_atom": -82}, "notes_on_the_results": {"notes": ["Through its 6 F, Mg shares corners with 6 Sn. Through its 6 F, Sn shares corners with 6 Mg.", "The crystal lies 12 meV per atom above another structure of this formula, one from the Materials Project in space group R-3. That structure has a formation energy of −3.171 eV per atom and 13.4 Å³ per atom, and is listed with 8 atoms in its primitive cell. On its own mesh of k-points, that structure's gap is 6.3 eV in r²SCAN.", "The relaxed crystal is itself among the listed phases, one built by analogy with a form of CaSnF₆.", "No moments survive from a start with parallel spins.", "The band gap is direct, at Γ."]}, "run_times": {"relaxation_and_ground_state": ["The learned potential PET-MAD, first guess at the structure, which DFT may not use (8 atoms): 15 s on 4 vCPUs (AMD EPYC).", "r²SCAN single point, 3 runs (8 atoms): from 5 s (4×4×4 k-mesh) to 6 s (7×7×7 k-mesh) on 4 vCPUs (AMD EPYC), summing to 17 s.", "r²SCAN relaxation (8 atoms, 4×4×4 k-mesh, 5 steps): 8 s on 4 vCPUs (AMD EPYC).", "r²SCAN single point with band energies, 2 runs (8 atoms, 4×4×4 k-mesh): 4 s (bands at 2 k-points) and 6 s (bands at 32 k-points) on 4 vCPUs (AMD EPYC).", "r²SCAN+SOC single point with band energies (8 atoms, 4×4×4 k-mesh, bands at 7 k-points): 8 s on 4 vCPUs (AMD EPYC).", "Together these used 3.9 vCPU-minutes."]}}